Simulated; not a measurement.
{"title": "HF breaking the Si–S back bond of (*O)₂(*S)SiF, on α-cristobalite SiO₂(101) with 4.9 single silanols per nm²", "sort": "cleavage of a back bond", "process": "chemical etching, by neutral molecules or atoms in a vacuum, with no ions, light or solvent", "equation": "(*O)₂(*S)SiF + HF(g) → (*O)₂SiF₂ + *SH", "notation": "A star marks an atom that is bound to the rest of the solid, a dot a dangling bond, and (g) one molecule or atom in the gas.", "surface": "α-cristobalite SiO₂(101) with 4.9 single silanols per nm². S took the place of one of the O atoms that bind the reacting atom to the solid. On the reacting Si atom, F took the place of OH.", "molecules": ["HF, hydrogen fluoride"], "series": [{"series": "A molecule breaks one of a surface atom's bonds (the proton's relay: none; the surface: α-cristobalite SiO₂(101) with 4.9 single silanols per nm²; the site: 1; the bond: to *S (a back bond); the atom's end groups: F; the atom's bonds to the solid: 3; the atom's replaced neighbours: 1 S)", "what_changes": "the etchant", "here": "HF"}, {"series": "A molecule breaks one of a surface atom's bonds (the etchant: HF; the surface: α-cristobalite SiO₂(101) with 4.9 single silanols per nm²; the site: 1; the bond: to *S (a back bond); the atom's end groups: F; the atom's bonds to the solid: 3; the atom's replaced neighbours: 1 S)", "what_changes": "the proton's relay", "here": "none"}, {"series": "A molecule breaks one of a surface atom's bonds (the etchant: HF; the proton's relay: none; the surface: α-cristobalite SiO₂(101) with 4.9 single silanols per nm²; the site: 1; the atom's end groups: F; the atom's bonds to the solid: 3; the atom's replaced neighbours: 1 S; the kind of bond: one to the solid)", "what_changes": "the bond", "here": "to *S (a back bond)"}, {"series": "A molecule breaks one of a surface atom's bonds (the etchant: HF; the proton's relay: none; the surface: α-cristobalite SiO₂(101) with 4.9 single silanols per nm²; the site: 1; the atom's end groups: F; the atom's bonds to the solid: 3; the kind of bond: one to the solid)", "what_changes": "the atom's replaced neighbours, and where an atom has unlike bonds the one that breaks", "here": "1 S, bond to *S (a back bond)"}], "method": {"slab": "The slab was cut from the bulk crystal, with two sheets of tetrahedra. Its lowest layers are held at the bulk's places, and their cut bonds are capped with H. Its top was annealed with the learned potential PET-MAD-S 1.6, and r²SCAN+rVV10 then chose among several forms. For this record DFT relaxed all but the 40 held atoms of the slab's 111 (Si₃₂H₁₅SO₆₂F), in a periodic cell of 12.86 by 12.86 Å at 99° (1.63 nm²) that is 22.5 Å high. The cell's sides and the held atoms' places were set beforehand, with our DFT code, another plane-wave PAW code.", "dft": "Plane-wave PAW DFT in VASP 6.6.1, with a cutoff of 500 eV, the Γ point alone, Gaussian smearing of 0.01 eV and a dipole correction. Each gas is one molecule in a box, at the same cutoff. The PAW datasets are VASP's F_GW_new, H_GW, O_GW_new, S_h and Si, whose projectors are applied in real space on slabs. Structures were converged on r²SCAN+rVV10's own forces, to 0.03 eV/Å unless a doubt says otherwise, by our optimiser, in which a learned potential only chooses the next point. Each energy is then a single point from a fresh start, with its total moment held at a whole number. Where a closed shell on a slab had orbitals that polarise easily, or a narrow gap, a start with opposed moments was tried too, and a triplet if that won, if the gap was narrow or, in r²SCAN+rVV10, if one atom had filled and empty levels close together. A molecule with a small gap was tried at other total moments. Other methods began from r²SCAN+rVV10's moments, and on a slab kept an open shell's total. The lowest state is given, and that search can miss a lower one. The values in HSE06-D3(BJ), rev-vdW-DF2 and RPBE are such single points on r²SCAN+rVV10's structures, and not those methods' own minima or saddles. RPBE has no dispersion term, so can put a state that dispersion binds, as it does a large adsorbed molecule, far too high. Short launches in RPBE start each run, seed its spins, and print the charges of r²SCAN+rVV10's orbitals, which they then hold still. Their energies and forces, of which VASP can warn, aren't used. HSE06's exact exchange is on VASP's coarser grid (PRECFOCK = Fast), which by an estimate puts about 1% of such cases off by 0.02 to 0.05 eV, or over 10% of a small value.", "search": "Paths were searched with the potential PET-MAD (PET-MAD-S 1.6, learned from r²SCAN without spin), with D3(BJ) added. From 1 choice of reacting atoms it relaxed 152 poses with the bonds half made, tried to climb from 2 of them to saddles, and drove the bonds from 16 other starts, and found 18 paths, repeats included. 4 of the lowest paths were then tried in DFT. The record gives one that runs downhill from the gas if there is one, and otherwise the lowest, preferring those without side reactions. Each saddle has a negative curvature in DFT, and was followed down on both sides. A lower path, or another reaction altogether, may exist. Any barrier between the gas and the path's start wasn't searched for in DFT. Beside those counts, a second search from 22 new starts, with another learned potential, offered DFT two further paths. The path that is given came from it. The lowest product was also sought by a second search, from new starts.", "clusters": "A value “on a cluster” is the slab's in HSE06-D3(BJ), plus the named method's less HSE06-D3(BJ)'s on H6F2O2SSi2, which is cut from each structure around the reacting atoms, with H on its 5 cut bonds. A gas is its own cluster. Those runs are PySCF's, all-electron and scalar-relativistic (X2C), with density fitting and no counterpoise correction. The functionals are in x2c-TZVPPall with added diffuse functions, and the VV10 and rVV10 terms are evaluated on densities that were converged without them. CCSD(T) is on restricted Hartree–Fock orbitals in x2c-TZVPPall, with a frozen core, and without the empty natural orbitals that MP2 and HSE06 hardly fill. MP2 adds those orbitals and the step to x2c-QZVPPall with diffuse functions, without extrapolating. Whatever the cluster leaves out, such as most of a molecule's binding by dispersion, stays the hybrid's. As a test of the cut, the change from r²SCAN+rVV10 to HSE06-D3(BJ) in the barrier differs by 0.01 eV between cluster and slab, or 1% of that value. In six steps of deposition, ωB97M-V's values on a cluster lay a mean 0.07 eV (6%) from its values on the whole slab in our DFT code, mostly binding more, and 0.19 eV (25%) for one adsorption.", "zero_point_terms": "They are harmonic, from the vibrations of 8 atoms at and around the reacting bonds, with all the others held. DFT's are from central differences of 0.03 Å, which soften the turning of an X–H, so that a free H₂'s or HF's reads up to about 200i cm⁻¹. "}, "known_errors": ["Where 17 saddles from the same search were set against experiments, mostly for small molecules on silicon and metals, r²SCAN+rVV10's energy from the gas was off by 0.38 eV on average (70% of their mean size), and too low in 16. Against seven measured activation energies of eliminations from silanes, halodisilanes and germanes in the gas, r²SCAN+rVV10 with zero-point terms was off by 0.18 eV on average (8%), and missed our mark on the changes between like reactions (0.28 eV off, or about 100% of their mean size). On those molecules ωB97M-V (7%) and CCSD(T) (5%) met our marks. The highest step of one atom's removal didn't predict the measured activation energies of eight whole etches of Si and SiO₂, and missed our mark. Three of those, all by halogens or their atoms, had a stage for which no path to a stable product was found, and the other five were off by 0.8 eV on average (about 80%). These checks, and any counts of repeated searches, are from calculations in our DFT code, another code. The quickest 26 of 28 steps that were searched afresh in both codes had the same sort of outcome, though in one a search found only a part of the path. Their r²SCAN+rVV10 barriers and other energies differed by a mean 0.018 eV (under 2%), and by at most 0.05 eV but for two reaction energies (0.13 and 0.28 eV), whose searches probably found different products. The other 2 weren't compared.", "In a random 44 steps with a whole barrier, a harder search from another seed moved that by a mean 0.04 eV (3%), and lowered no highest saddle by over 0.05 eV, but in two it found only a barrier 0.3 or 0.5 eV (5 or 48%) higher. Of eight with a partial or stray path, it lowered one by 1.05 eV (75% of those barriers' mean). Of 11 with no barrier, it gave a saddle in one. ", "Energies are electronic ones, extrapolated to no smearing, with no zero-point, thermal or entropy terms and no spin–orbit coupling. They hold for this slab and coverage, and the slab's size wasn't varied for this case."], "doubts": ["Some of these results are doubtful; see the notes after them."], "reacting_bonds": {"mechanism_searched": "The reacting Si atom gains F, and the S atom from which it parts gains H.", "site_and_mechanism": "directly", "bonds_to_form": ["Si81–F112", "S85–H113"], "bonds_to_break": ["F112–H113", "Si81–S85"]}, "outcome": "One saddle was found on the path.", "values": [{"quantity": "barrier", "definition": "The energy of the saddle less that of the adsorbed complex. The path itself starts 0.44 eV above the latter, and no barrier between those two was calculated.", "eV": {"r²SCAN+rVV10": 1.61, "CCSD(T) on a cluster": 1.94, "HSE06-D3(BJ)": 1.76, "rev-vdW-DF2": 1.56, "RPBE": 1.76, "ωB97M-V on a cluster": 1.81}, "agreement": "The slab's 3 methods with dispersion span 0.20 eV, or 12% of r²SCAN+rVV10's value.", "zero_point_term_to_add_eV": {"r²SCAN+rVV10": -0.12}}, {"quantity": "saddle's energy from the gas", "definition": "The energy of the saddle less that of the reactants apart. It's negative where the saddle lies below the gas's level.", "eV": {"r²SCAN+rVV10": 0.87, "CCSD(T) on a cluster": 1.25, "HSE06-D3(BJ)": 1.07, "rev-vdW-DF2": 0.89, "RPBE": 1.33, "ωB97M-V on a cluster": 1.1}, "agreement": "The slab's 3 methods with dispersion agree on the sign, and span 0.20 eV, or 23% of r²SCAN+rVV10's value. RPBE, without dispersion, has the same sign as r²SCAN+rVV10.", "zero_point_term_to_add_eV": {"r²SCAN+rVV10": -0.03}}, {"quantity": "reverse barrier", "definition": "The energy of the saddle less that of the path's end.", "eV": {"r²SCAN+rVV10": 1.07, "CCSD(T) on a cluster": 1.37, "HSE06-D3(BJ)": 1.07, "rev-vdW-DF2": 0.86, "RPBE": 0.72, "ωB97M-V on a cluster": 1.23}, "agreement": "The slab's 3 methods with dispersion span 0.21 eV, or 20% of r²SCAN+rVV10's value.", "zero_point_term_to_add_eV": {"r²SCAN+rVV10": -0.09}}, {"quantity": "adsorption energy", "definition": "The energy of the adsorbed complex less that of the reactants apart. It's negative where the gas binds, before it reacts. Only places near the reacting sites were searched.", "eV": {"r²SCAN+rVV10": -0.74, "CCSD(T) on a cluster": -0.69, "HSE06-D3(BJ)": -0.7, "rev-vdW-DF2": -0.67, "RPBE": -0.43, "ωB97M-V on a cluster": -0.7}, "agreement": "The slab's 3 methods with dispersion agree on the sign, and span 0.07 eV, or 9% of r²SCAN+rVV10's value. RPBE, without dispersion, has the same sign as r²SCAN+rVV10.", "zero_point_term_to_add_eV": {"r²SCAN+rVV10": 0.08}}, {"quantity": "reaction energy", "definition": "The energy of the path's end less that of the reactants apart. It's negative where the step releases energy. The product is the minimum in which this path ends, and may not be the lowest.", "eV": {"r²SCAN+rVV10": -0.2, "CCSD(T) on a cluster": -0.12, "HSE06-D3(BJ)": -0.01, "rev-vdW-DF2": 0.03, "RPBE": 0.61, "ωB97M-V on a cluster": -0.12}, "agreement": "The slab's 3 methods with dispersion lie on both sides of zero, and span 0.23 eV, or 115% of r²SCAN+rVV10's value. RPBE, without dispersion, has the opposite sign to r²SCAN+rVV10.", "zero_point_term_to_add_eV": {"r²SCAN+rVV10": 0.05}}], "rate_constants": {"about": "log₁₀ of rates in s⁻¹ over one saddle at one site, by harmonic transition-state theory. Each takes its method's energies, and r²SCAN+rVV10's quantum vibrations of the atoms that the zero-point terms cover, with those under 50 cm⁻¹ raised to that. The spread is that of the methods with dispersion. It isn't the whole error, since tunnelling, other paths, anharmonic motion and the other atoms' entropy are left out. None is given where a barrier is too low for the theory, or from a molecule that the method binds by under 3kT. They haven't been checked against measurements, and aren't rates of growth or etching.", "tables": [{"of": "From the gas over the saddle. It's for a free site and an ideal gas at 1 Torr, and holds while adsorbed molecules mostly desorb again. None is given where they would mostly fill the site.", "rates": [{"celsius": 250, "log10_per_second": {"r²SCAN+rVV10": -5.5, "CCSD(T) on a cluster": -9.1, "HSE06-D3(BJ)": -7.3, "rev-vdW-DF2": -5.7, "RPBE": -9.9, "ωB97M-V on a cluster": -7.7}, "spread_in_decades": 3.6}, {"celsius": 600, "log10_per_second": {"r²SCAN+rVV10": -2.2, "CCSD(T) on a cluster": -4.4, "HSE06-D3(BJ)": -3.4, "rev-vdW-DF2": -2.4, "RPBE": -4.9, "ωB97M-V on a cluster": -3.6}, "spread_in_decades": 2.2}]}, {"of": "From the adsorbed complex over the saddle. The molecule can desorb instead, so this doesn't rank gases by how readily they react.", "rates": [{"celsius": 25, "log10_per_second": {"r²SCAN+rVV10": -12.8, "CCSD(T) on a cluster": -18.4, "HSE06-D3(BJ)": -15.4, "rev-vdW-DF2": -12.0, "RPBE": -15.3, "ωB97M-V on a cluster": -16.2}, "spread_in_decades": 6.4}, {"celsius": 250, "log10_per_second": {"r²SCAN+rVV10": -1.9, "CCSD(T) on a cluster": -5.1, "HSE06-D3(BJ)": -3.4, "rev-vdW-DF2": -1.5, "RPBE": -3.3, "ωB97M-V on a cluster": -3.8}, "spread_in_decades": 3.6}, {"celsius": 600, "log10_per_second": {"r²SCAN+rVV10": 3.9, "CCSD(T) on a cluster": 2.0, "HSE06-D3(BJ)": 3.0, "rev-vdW-DF2": 4.2, "RPBE": 3.1, "ωB97M-V on a cluster": 2.8}, "spread_in_decades": 2.2}]}, {"of": "Backwards from the path's end over the saddle.", "rates": [{"celsius": 25, "log10_per_second": {"r²SCAN+rVV10": -4.2, "CCSD(T) on a cluster": -9.3, "HSE06-D3(BJ)": -4.3, "rev-vdW-DF2": -0.7, "RPBE": 1.7, "ωB97M-V on a cluster": -6.9}, "spread_in_decades": 8.6}, {"celsius": 250, "log10_per_second": {"r²SCAN+rVV10": 3.0, "CCSD(T) on a cluster": 0.1, "HSE06-D3(BJ)": 2.9, "rev-vdW-DF2": 5.0, "RPBE": 6.3, "ωB97M-V on a cluster": 1.4}, "spread_in_decades": 4.9}, {"celsius": 600, "log10_per_second": {"r²SCAN+rVV10": 6.8, "CCSD(T) on a cluster": 5.1, "HSE06-D3(BJ)": 6.8, "rev-vdW-DF2": 8.0, "RPBE": 8.8, "ωB97M-V on a cluster": 5.9}, "spread_in_decades": 2.9}]}]}, "notes": ["A separate search over sites and conformers found no product of this equation alone that lies more than 0.05 eV below this path's."], "states": {"about": "All of these are r²SCAN+rVV10's, unless a key names another method. An atom's number is its place in the cell, and a bonded neighbour is any atom within about 1.3 times the sum of the covalent radii, which at a saddle can be a mere contact. Energies count from the surface before the step, with any arriving gas far away. An imaginary wavenumber is from DFT's curvature along a direction that the optimiser's model gave, so its size is roughly a lower limit. Stiff vibrations are the harmonic ones above 1300 cm⁻¹, of the atoms around the reacting bonds alone. A slab's gap and edges are those of the whole thin slab at its k-points, surface states and underside included, so they aren't the material's own. Where a molecule has no bound empty level, its LUMO is a state of its box. The dipole is the whole cell's, and is positive where its positive end is on top. Bader's charges are from VASP's smooth valence density, in basins that critic2 found, and in tests lay up to 0.23 e from those of our DFT code (about 6% of Si's, and 10% of H's). ", "in_order": [{"state": "the surface before the step", "is": "a minimum", "lengths_Å": {"Si81–S85": 2.09}, "bonded_neighbours_Å": {"Si81": "F111 1.59, O78 1.61, O57 1.61, S85 2.09", "S85": "Si81 2.09, Si61 2.13"}, "bader_charges_e": {"Si81": 3.13, "S85": -1.35}, "gap_eV": {"r²SCAN+rVV10": 5.67, "HSE06-D3(BJ)": 6.44}, "band_edges_from_the_vacuum_eV": {"r²SCAN+rVV10": {"highest_filled": -7.26, "lowest_empty": -1.59}, "HSE06-D3(BJ)": {"highest_filled": -7.87, "lowest_empty": -1.43}}, "dipole_e_Å": -0.14, "angles_deg": {"Si81–S85–Si61": 108}}, {"state": "the arriving gas", "is": "a molecule of HF", "lengths_Å": {"F112–H113": 0.92}, "stiff_vibrations_per_cm": [4055], "bonded_neighbours_Å": {"F112": "H113 0.92", "H113": "F112 0.92"}, "bader_charges_e": {"F112": -0.77, "H113": 0.77}, "homo_lumo_gap_eV": {"r²SCAN+rVV10": 9.72, "HSE06-D3(BJ)": 10.73}}, {"state": "the adsorbed complex", "is": "a minimum off the path, the lowest that was found with the gas whole, which may lie at another site", "energy_eV": -0.74, "lengths_Å": {"F112–H113": 0.97, "H113–O98": 1.54, "F112–H108": 1.78}, "stiff_vibrations_per_cm": [3016], "bonded_neighbours_Å": {"O98": "H102 0.97, Si74 1.65", "H108": "O105 0.97", "F112": "H113 0.97", "H113": "F112 0.97"}, "bader_charges_e": {"O98": -1.46, "H108": 0.71, "F112": -0.81, "H113": 0.77, "sum over the atoms from the gas": -0.04}, "gap_eV": {"r²SCAN+rVV10": 5.7, "HSE06-D3(BJ)": 6.48}, "dipole_e_Å": -0.23}, {"state": "the path's start", "is": "a minimum", "energy_eV": -0.3, "lengths_Å": {"Si81–F112": 4.16, "S85–H113": 2.21, "F112–H113": 0.94, "Si81–S85": 2.1}}, {"state": "the saddle", "is": "a saddle", "energy_eV": 0.87, "lengths_Å": {"Si81–F112": 1.89, "S85–H113": 1.55, "F112–H113": 1.23, "Si81–S85": 2.26}, "angles_deg": {"H113–F112–Si81": 86, "S85–Si81–F112": 75, "F112–H113–S85": 130, "Si81–S85–H113": 67}, "imaginary_wavenumber_per_cm": 800, "stiff_vibrations_per_cm": [1554], "bonded_neighbours_Å": {"Si81": "F111 1.61, F112 1.89, O57 1.62, O78 1.65, S85 2.26", "S85": "H113 1.55, Si61 2.17, Si81 2.26", "F112": "H113 1.23, Si81 1.89", "H113": "F112 1.23, S85 1.55"}, "bader_charges_e": {"Si81": 3.17, "S85": -1.12, "F112": -0.78, "H113": 0.48, "sum over the atoms from the gas": -0.3}, "gap_eV": {"r²SCAN+rVV10": 6.48, "HSE06-D3(BJ)": 7.39}, "dipole_e_Å": -0.12}, {"state": "the path's end", "is": "a minimum", "energy_eV": -0.2, "lengths_Å": {"Si81–F112": 1.57, "S85–H113": 1.34, "F112–H113": 2.41, "Si81–S85": 3.21}, "stiff_vibrations_per_cm": [2690], "bonded_neighbours_Å": {"Si81": "F112 1.57, F111 1.58, O57 1.60, O78 1.61", "S85": "H113 1.34, Si61 2.10", "F112": "Si81 1.57", "H113": "S85 1.34"}, "bader_charges_e": {"Si81": 3.26, "S85": -0.62, "F112": -0.84, "H113": -0.02, "sum over the atoms from the gas": -0.87}, "gap_eV": {"r²SCAN+rVV10": 5.36, "HSE06-D3(BJ)": 6.13}, "dipole_e_Å": -0.04}]}, "structures": {"about": "Positions in Å of the reacting groups and the atoms that hold them, with the vacuum along +z. The minima and saddles are r²SCAN+rVV10's. The slab is periodic in its plane, so two bonded atoms may be printed a cell apart.", "the path's start": "O57 5.25 11.13 11.63; Si61 7.50 14.16 11.82; O78 3.62 13.05 12.40; Si81 4.88 12.15 12.82; S85 6.41 13.41 13.51; F111 4.45 11.32 14.11; F112 8.44 11.41 14.84; H113 7.83 11.98 14.40", "the saddle": "O57 5.25 11.05 11.78; Si61 7.51 14.20 11.82; O78 3.73 13.01 12.39; Si81 4.86 11.99 13.04; S85 6.26 13.69 13.52; F111 3.88 11.33 14.14; F112 6.18 11.24 14.15; H113 6.77 12.32 14.05", "the path's end": "O57 5.24 11.06 11.71; Si61 7.57 14.41 11.77; O78 3.55 12.83 12.55; Si81 4.46 11.58 13.01; S85 6.39 14.11 13.48; F111 3.52 10.44 13.56; F112 5.33 11.77 14.31; H113 7.24 13.20 13.99"}, "notes_on_the_results": {"doubts": ["The path's start lies 0.44 eV above the adsorbed complex. No path up to it was converged, so a higher saddle may lie there."]}, "run_times": ["relaxations with the learned potential PET-MAD and D3(BJ) (111 atoms): 44 s on 8 vCPUs (Intel Xeon).", "search for the step's paths with the learned potential PET-MAD and D3(BJ) (113 atoms): 1,429 s on 16 vCPUs (AMD EPYC).", "starts for a second search with the learned potential PET-MAD and D3(BJ) (113 atoms): 307 s on 8 vCPUs (AMD EPYC).", "searches for saddles and their ends with a learned potential, and not DFT (113 atoms): 50 s on one shared H100.", "single points on a second search's paths with the learned potential PET-MAD and D3(BJ) (113 atoms): 201 s on 4 vCPUs (AMD EPYC).", "search for the lowest product with the learned potential PET-MAD and D3(BJ) (113 atoms): 553 s on 16 vCPUs (AMD EPYC).", "first guesses at the step's saddles with the learned potential PET-MAD and D3(BJ) (113 atoms): 213 s on 16 vCPUs (Intel Xeon).", "relaxations with a learned potential, and not DFT (113 atoms): 52 s on one shared H100.", "checks of the proposed structures with the learned potential PET-MAD and D3(BJ) (113 atoms): 28 s on 8 vCPUs (AMD EPYC).", "single points of a molecule or a capped cluster in HSE06-D3(BJ), ωB97M-V, r²SCAN+rVV10, in a triple-zeta basis, in PySCF, 5 runs (2 to 13 atoms): 10 to 78 s each on 8 vCPUs (AMD EPYC).", "CCSD(T) of a molecule or a capped cluster in a triple-zeta basis, with MP2 in a quadruple-zeta one, in PySCF, 2 runs (2 to 11 atoms): 10 to 102 s each on 8 vCPUs (AMD EPYC).", "CCSD(T) of a molecule or a capped cluster in a triple-zeta basis, with MP2 in a quadruple-zeta one, in PySCF, 3 runs (13 atoms): 180 to 222 s each on 16 vCPUs (AMD EPYC, Intel Xeon)."]}